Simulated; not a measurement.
{"formula": "MgRhGe", "space_group": "I4/mmm", "property": "plasma frequency and Fermi velocity", "method": {"name": "r²SCAN", "program": "The DFT code and BoltzTraP2 26.3.1", "known_error": "In our tests on 28 metals, its plasma frequencies missed the measured ones by 13% in the median and were mostly too high, most of all in the magnets Fe and FeSn, at 1.7 and 2.6 times the measured."}, "notes": ["BoltzTraP2 interpolated the bands from 187 irreducible k-points. The sums over the Fermi surface are at 300 K, without spin–orbit coupling. The plasma frequency is Drude's, unscreened. All electrons are taken to have one mean free path λ, which isn't calculated. Correlations that make electrons heavier are left out."], "caution": "The crystal's structure or ground state is in some doubt; see the notes after the results.", "structure": {"cell": {"a": 4.077, "c": 12.249}, "sites": [["Mg", "4e", 0, 0, 0.1491], ["Rh", "4c", 0, 0.5, 0], ["Ge", "4e", 0, 0, 0.3765]], "relaxed_in": "r²SCAN", "starting_structure": "a calculated one from the Alexandria database"}, "values": {"plasma_frequency_eV": 4.66, "rms_fermi_velocity_1e5_m_per_s": 8.18, "resistivity_times_mean_free_path_1e-16_ohm_m2": 19.1, "lowest_plasma_frequency_eV": 3.96, "highest_plasma_frequency_eV": 4.98, "resistivity_times_mean_free_path_along_best_axis_1e-16_ohm_m2": 17.5, "resistivity_times_mean_free_path_along_worst_axis_1e-16_ohm_m2": 23.3}, "ground_state": {"method": "r²SCAN", "program": "dft", "energy_above_hull_meV_per_atom": 37, "magnetic_order": "none"}, "notes_on_the_results": {"notes": ["The plasma frequency is 4.98 eV in the ab plane and 3.96 along c, with a root mean square of 4.66. On their own k-mesh, these sums have 0.21 states per eV and atom at the Fermi level.", "The resistivity times λ is 17.5 × 10⁻¹⁶ Ω m² in the ab plane and 23.3 along c, with a harmonic mean of 19.1.", "The remaining notes are on the crystal's structure and ground state.", "The crystal lies 37 meV per atom above another structure of this formula, one from Alexandria in space group Pnma."]}, "run_times": {"this_property": ["r²SCAN single point with band energies, 3 runs (6 atoms, 512 k-points): from 13 s (bands at 87 k-points) to 30 s (bands at 320 k-points) on 4 vCPUs (Intel Xeon), summing to 60 s.", "BoltzTraP2, band interpolation and Boltzmann transport, 2 runs (6 atoms, 3 bands): 7 s (187 irreducible k-points) and 8 s (87 irreducible k-points) on 4 vCPUs (AMD EPYC).", "Together these used 5.0 vCPU-minutes."]}}